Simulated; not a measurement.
{"step": "CHCO* → CHC* + O*", "face": "Ni(111)", "about": "Part of a network of reactions for the thermal atomic layer deposition of Ni on itself. The slab was cut from the crystal at rev-vdW-DF2's lattice (a = 3.497 Å), and is 6.1 Å thick, with its lowest 50% of atoms held. It's a magnet in rev-vdW-DF2, with up to 0.7 μB on an atom, and the learned potentials that proposed its structures take no spin. In rev-vdW-DF2's tests of this slab with Cl, CO and an adatom, a finer k-mesh than the energies' moved an energy of adsorption by up to 0.01 eV (0.8%), a wider cell (where the site was the same) by 0.007 eV (0.4%), and more held layers by 0.01 eV (0.6%), where the percentages are of those energies' mean size. r²SCAN+rVV10 makes the clean slab a stronger magnet than rev-vdW-DF2 does (0.81 μB an atom against 0.65), and can stand apart on it: counted from CH₄ and H₂, it puts a C atom 0.48 eV higher, against at most 0.13 on the pure metals without spin.", "method": "Plane-wave PAW DFT in our DFT code. rev-vdW-DF2 made the structures and vibrations, from starts that learned potentials proposed, and r²SCAN+rVV10, optB88-vdW and RPBE are single points on those structures. optB88-vdW is close kin to rev-vdW-DF2, so their agreement shows little, and RPBE has no dispersion, so it binds large fragments too weakly. A star marks what is adsorbed. Each fragment is alone in its cell on a clean face, where a film that grows is crowded and rough. Energies are electronic, with no zero-point energy unless they say so. The slab is Ni64, with its lowest 32 atoms held, in a cell of 0.85 nm² by 22.5 Å, with a dipole correction. Its k-mesh is 2×2 shifted for structures and 3×3 shifted for energies, which are extrapolated from a Gaussian smearing of 0.2 eV. Each energy had a search for lower electronic states. rev-vdW-DF2's also tested for a magnet, and the other methods have spin only where it found one. Wavenumbers are with the slab held still, so by the reduced mass the stretch of a bond to one of its atoms is too low, by up to about half where that atom is much the lighter. Reactants and products are each at their lowest found, and apart, from runs that aren't among those timed here. Atoms count as bonded within 1.22 times the sum of their covalent radii plus 0.1 Å, and hollows of different stacking aren't told apart.", "search": "The learned potential PET-MAD began 18 scans and 40 guesses with the bonds half made, and refined the lowest, which it also tried at 24 other places. Another learned potential climbed from 32 copies of the lowest tops. DFT tried 4 of the lowest paths, and a lower one may exist. Moves between sites and conformers are taken to be faster than the step. One calculator jumped between all these structures, which is the likely cause of any warning on its trajectory's energy.", "known_errors": ["Against 15 barriers of small molecules on Ru, Rh, Ir and NiAl, derived from measurements (three are those of functionals that match molecular beams, one of them RPBE), the mean absolute error was 0.41 eV (46% of the mean size) in rev-vdW-DF2, 0.50 (55%) in r²SCAN+rVV10, 0.35 (39%) in optB88-vdW and 0.16 (18%) in RPBE. On average rev-vdW-DF2 put the 7 from the gas 0.56 eV (77%) too low, the 5 splittings on the surface 0.29 eV (31%) too low and the 3 recombinations 0.28 eV (22%) too high. In rev-vdW-DF2, 29 differences between them of over 0.2 eV (0.87 on average) were 58% off, and 86% had the right sign. So rev-vdW-DF2 missed our pass mark (0.2 eV and 25%, with differences under 50% off and 85% right in sign). RPBE met it. Trends between faces are barely tested. No measured case had a halogen, a precursor or a large ligand, or was on Mo or a silicide.", "A random 162 steps were searched again on PET-MAD alone, about three times as hard and from another seed. In rev-vdW-DF2 its top was over 0.1 eV lower (about 14% of a typical barrier) in 24, and that much higher in 11. Only 10 of the lower ones were converged saddles that lead to the products, and those were at most 0.5 eV lower.", "As a test of the program alone, VASP made r²SCAN+rVV10 single points on the same structures for 1099 steps of smaller fragments without spin. Its barriers differed from our DFT code's by a mean 0.004 eV (0.6% of their mean size), and by at most 0.03."], "outcome": "The top is a saddle that was converged on DFT's forces, with a negative curvature along its mode. DFT relaxations from its two sides gave the structures before and after it. Those could stop at 0.05 eV/Å, so either may be a shelf and no true minimum.", "top_above_the_reactants_eV": {"rev-vdW-DF2": 1.71, "r²SCAN+rVV10": 1.78, "optB88-vdW": 1.7, "RPBE": 1.88, "range": "0.18 eV, 10% of their mean size (0.08 eV without RPBE)"}, "reaction_energy_eV": {"rev-vdW-DF2": -0.09, "r²SCAN+rVV10": -0.19, "optB88-vdW": -0.12, "RPBE": 0.1, "range": "0.29 eV, 232% of their mean size (0.10 eV without RPBE)", "signs": "differ, but only by RPBE's"}, "rates": {"about": "By transition-state theory, at kT/h over the highest in free energy of the top and the two sides, with no tunnelling, diffusion or count of equivalent paths. Where two fragments meet, a constant is per site, and is to be multiplied by both coverages. The adsorbate's atoms vibrate harmonically on a rigid slab, with imaginary modes and those under 50 cm⁻¹ raised to that, which understates the entropy of what is loosely bound.", "°C": [200, 300, 400], "forward": {"rev-vdW-DF2_zero_point_change_to_the_top_eV": -0.04, "rev-vdW-DF2_prefactor_over_the_top_at_300_°C_per_s": "3.1e+12", "log10_rate_constant_per_s": {"rev-vdW-DF2": [-5.4, -2.2, 0.0], "r²SCAN+rVV10": [-6.0, -2.8, -0.5], "optB88-vdW": [-5.2, -2.1, 0.1], "RPBE": [-7.1, -3.7, -1.3], "range": [1.9, 1.6, 1.4], "range_without_RPBE": [0.8, 0.7, 0.6]}}, "backward": {"rev-vdW-DF2_zero_point_change_to_the_top_eV": -0.03, "rev-vdW-DF2_prefactor_over_the_top_at_300_°C_per_s": "1.1e+13", "log10_rate_constant_per_s": {"rev-vdW-DF2": [-5.9, -2.6, -0.2], "r²SCAN+rVV10": [-7.6, -4.0, -1.4], "optB88-vdW": [-6.0, -2.7, -0.3], "RPBE": [-5.6, -2.3, 0.0], "range": [2.0, 1.7, 1.4], "range_without_RPBE": [1.7, 1.4, 1.2]}}}, "in_rev-vdW-DF2": {"apart": {"CHCO*": "C to 3 Ni (×2); O to 1 Ni", "CHC*": "C to 3 Ni (×2)", "O*": "O to 3 Ni"}, "along_the_path": {"before": {"eV_against_the_top_on_the_structures_mesh": -1.64, "parting_C3–O4_Å": 1.25, "bonded": "C to 3 Ni (×2); O to 1 Ni"}, "top": {"eV_against_the_top_on_the_structures_mesh": 0.0, "parting_C3–O4_Å": 1.85, "bonded": "C to 3 Ni (×2); O to 2 Ni"}, "after": {"eV_against_the_top_on_the_structures_mesh": -1.44, "parting_C3–O4_Å": 2.85, "bonded": "C to 3 Ni (×2); O to 3 Ni"}}, "at_the_top": {"bonds_to_the_slab_Å": {"C1–Ni(s)": [2.04, 2.06, 2.09], "C3–Ni(s)": [1.81, 1.89, 1.97], "O4–Ni(s)": [1.87, 1.91]}, "own_bonds_Å": {"C1–H2": 1.09, "C1–C3": 1.37}, "bader_charge_e": -1.17, "bader_charges_e": {"C1": -0.29, "H2": 0.12, "C3": -0.25, "O4": -0.74}, "work_function_eV": {"clean": 5.33, "with_it": 5.23}, "d_band_centre_of_the_bonded_atoms_when_clean_eV": -1.46, "moment_of_the_cell_μB": {"clean": 41.45, "with_it": 40.02}, "largest_move_of_a_slab_atom_Å": 0.15, "wavenumbers_cm-1": "474i 218 251 321 375 432 466 511 702 878 1335 3052", "structure_Å": "C1 0.00 0.00 1.51; H2 -0.09 0.46 2.50; C3 -0.05 -1.31 1.14; O4 -1.09 -2.81 1.46; Ni(s) -1.24 -0.44 -0.05; Ni(s) 0.12 1.57 0.14; Ni(s) 1.42 -0.51 0.10; Ni(s) 0.20 -2.74 0.06; Ni(s) -2.39 -2.65 0.12"}}, "run_times": ["a search for a fragment's poses with the learned potential PET-MAD (68 atoms): 320 s on 16 vCPUs (Intel Xeon).", "a search for a step's saddles with the learned potential PET-MAD (68 atoms): 1,185 s on 16 vCPUs (Intel Xeon).", "rev-vdW-DF2 search for a saddle and its ends in our DFT code, with the learned potential PET-MAD choosing the steps, 2 runs (68 atoms): 645 to 1,096 s each on 16 vCPUs (AMD EPYC).", "rev-vdW-DF2 relaxation of a slab in our DFT code (64 atoms): 78 s on 16 vCPUs (AMD EPYC).", "rev-vdW-DF2 single point on a slab in our DFT code, with a search for lower electronic states, 3 runs (64 to 68 atoms): 145 to 224 s each on 16 vCPUs (AMD EPYC, Intel Xeon).", "r²SCAN+rVV10 single point on a slab in our DFT code, with a search for lower electronic states, 2 runs (64 to 68 atoms): 443 to 550 s each on 16 vCPUs (AMD EPYC, Intel Xeon).", "optB88-vdW single point on a slab in our DFT code, with a search for lower electronic states, 2 runs (64 to 68 atoms): 158 to 163 s each on 16 vCPUs (AMD EPYC).", "RPBE single point on a slab in our DFT code, with a search for lower electronic states, 2 runs (64 to 68 atoms): 154 to 316 s each on 16 vCPUs (Intel Xeon).", "searches for saddles and their ends with a learned potential, and not DFT (68 atoms): 12 s on one shared H100.", "rev-vdW-DF2 force constants of an adsorbate by finite differences in our DFT code (68 atoms): 426 s on 16 vCPUs (AMD EPYC)."]}